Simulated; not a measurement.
{"formula": "Sr2LaPtO6", "space_group": "P2_1/c", "property": "surface energy and work function", "of": {"face": "(0 1 0)", "termination": "O, with O at 0.43 Å and Sr at 1.56 Å beneath it as cut"}, "method": {"name": "r²SCAN on a slab", "program": "dft", "known_error": "In our r²SCAN tests on four faces of Fe and Ni, work functions were 0.25 to 1.0 eV too low, and Fe's mean surface energy matched measurement; other magnets' are untested."}, "notes": ["The slab was started in the crystal's magnetic order, and no other was tried at the face.", "The surface stress is rough: in our test on one face of a metal, it went from 0.8 to 1.9 N/m with the mesh and the thickness.", "The moments are sizes, for each element's outermost atoms, however deep those lie. Each is within a sphere whose radius is about 0.4 of its atom's shortest bond, so a change in that bond at the face changes the value by that alone.", "The cut isn't flat, but goes round some atoms.", "The cut breaks 16.2 Sr–O (2.54 to 3.07 Å) and 8.1 Pt–O (1.98 to 2.01 Å) bonds per nm², for the two new faces together.", "The slab is bare and stoichiometric. A learned potential (PET-OMat) chose its cut and starting positions, from which r²SCAN relaxed it, with its middle held. A reconstruction may have been missed, and no other thickness was tried.", "The values leave out spin–orbit coupling.", "The remaining notes are on the crystal's structure and ground state.", "Without a U, r²SCAN can turn an insulating oxide or halide with moments into a metal.", "The magnetic orders were compared without spin–orbit coupling, which is strong on Pt, and can change which is lowest.", "r²SCAN can give a metal moments that are too large, or that the real one lacks, and can choose the wrong order."], "caution": "Some of these results are doubtful; see the notes after them.", "structure": {"cell": {"a": 5.9, "b": 6.006, "c": 10.135, "beta": 124.49}, "sites": [["Sr", "4e", 0.2683, 0.0459, 0.7514], ["La", "2a", 0, 0, 0], ["Pt", "2d", 0.5, 0, 0.5], ["O", "4e", 0.1827, 0.0294, 0.2752], ["O", "4e", 0.2816, 0.6951, 0.0496], ["O", "4e", 0.3689, 0.2333, 0.0537]], "relaxed_in": "r²SCAN", "starting_structure": "a calculated one from the Alexandria database", "slab": {"atoms": 40, "thickness_A": 12.0, "surface_cell": {"a": 5.9, "b": 8.35, "gamma": 91.1}}}, "values": {"surface_energy_J_per_m2": 1.1, "work_function_eV": 5.09, "tensile_surface_stress_averaged_over_directions_N_per_m": 0.1, "outer_atoms_move_out_from_slab_middle_A": {"O": -0.62}, "moment_within_spheres_of_topmost_atoms_μB": {"Pt": 0.5}, "their_moment_within_spheres_in_the_crystal_μB": {"Pt": 0.35}}, "ground_state": {"method": "r²SCAN", "program": "dft", "energy_above_hull_meV_per_atom": 41, "magnetic_order": "ferromagnetic"}, "notes_on_the_results": {"notes": ["Relaxing forms new O–O bonds of 1.47 Å.", "It moves O atoms by up to 1.5 Å, so the values are of a face that has rearranged, and may no longer end as it was cut.", "Another cut of this face gives 1.14 J/m².", "The remaining notes are on the crystal's structure and ground state.", "Spin–orbit coupling takes the ground state's density of states at the Fermi level from 0.36 to 0.50 per eV per atom.", "Spin–orbit coupling takes the ground state's largest spin moment from 0.35 to 0.21 μB."]}, "run_times": {"this_property": ["The learned potential PET-OMat, first guess at the structure, which DFT may not use (20 atoms): 10 s on 4 vCPUs (AMD EPYC).", "The learned potential PET-OMat, screening and relaxations of candidate slabs, 3 runs (at most 96 atoms): from 2.6 min (1 face) to 11 min (14 faces) on 16 vCPUs (AMD EPYC), summing to 16 min.", "r²SCAN relaxation in a fixed cell, 4 runs (40 atoms, spin-polarised, cell with vacuum): from 1.7 min (35 k-points, 6 steps) to 9.3 min (30 k-points, 15 steps) on 16 vCPUs, summing to 19 min.", "r²SCAN single point, 7 runs (spin-polarised): from 37 s (20 atoms, 770 k-points) to 6.5 min (40 atoms, 90 k-points, cell with vacuum) on 16 vCPUs, summing to 19 min.", "Together these used 15 vCPU-hours.", "These runs were for 4 cuts of its faces together."]}}